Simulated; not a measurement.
{"fragment": "AlH(CH3)", "formula": "AlCH4", "covered_by": "acac*, 5 in the cell, or 2.5 a nm²", "abbreviations": {"acac": "acetylacetonate, C5H7O2"}, "face": "Al₃Sc(111)", "about": "Part of a network of reactions for the thermal atomic layer deposition of Al3Sc on itself. The slab was cut from the crystal at rev-vdW-DF2's lattice (a = 4.094 Å), and is 7.3 Å thick, with its lowest 50% of atoms held and Al and Sc outermost. In rev-vdW-DF2 it had the lowest surface energy of 9 endings of 5 low-index faces that aren't polar, each in its smallest cell, at chemical potentials midway between those of the film's equilibria with its two neighbouring solids. In rev-vdW-DF2's tests of this slab with Cl, CO and an adatom, a finer k-mesh than the energies' moved an energy of adsorption by up to 0.03 eV (2.3%), a wider cell (where the site was the same) by 0.04 eV (2.8%), and more held layers by 0.11 eV (7.6%), where the percentages are of those energies' mean size.", "method": "Plane-wave PAW DFT in our DFT code. rev-vdW-DF2 made the structures and vibrations, from starts that learned potentials proposed, and r²SCAN+rVV10, optB88-vdW and RPBE are single points on those structures. optB88-vdW is close kin to rev-vdW-DF2, so their agreement shows little. RPBE has no dispersion, so it binds large fragments too weakly, to the slab and to each other. A star marks what is adsorbed. Energies are electronic, with no zero-point energy unless they say so. PET-MAD ran with D3 dispersion. The slab is Al84Sc28, with its lowest 56 atoms held, in a cell of 2.03 nm² by 25 Å, with a dipole correction. Its k-mesh is 2×2 shifted for structures and 2×2 shifted for energies, which are extrapolated from a Gaussian smearing of 0.2 eV. Each energy had a search for lower electronic states. rev-vdW-DF2's also tested for a magnet, and the other methods have spin only where it found one. In a bond or a structure the slab's atoms are marked (s) and the layer's (l), and z is from the slab's highest atom under the layer alone. Atoms count as bonded within 1.22 times the sum of their covalent radii plus 0.1 Å, and hollows of different stacking aren't told apart. Wavenumbers are with the slab held still, so by the reduced mass the stretch of a bond to one of its atoms is too low, by up to about half where that atom is much the lighter. The layer is held still too, so the stretch of a heavy atom's bond to one of its light atoms can be several times too low. The layer's copies are spectators, and whatever the equation names is added to them. Every structure has that same count, which stay whole on the slab but are arranged anew, and its energy is taken against the layer alone, as its own search arranged it, which needn't be the lowest way. What is added can squeeze the spectators into the rest of a small cell, which can cost more than on a wide face at this coverage. Only a metal atom that is added, bare or in a complex, may bond to spectators, and not if one of its ligands is their like. Any other bond to one counts as another species, and so as another step. Whether such a layer would form, or last at a process's temperature, isn't tested here.", "the_layer_alone_in_rev-vdW-DF2": {"copies_by_their_bonds": {"C to 1 Al; O to 1 Al and 1 Sc (×2)": 3, "C to 1 Al; O to 1 Al and 1 Sc; O to 2 Al and 1 Sc": 1, "O to 1 Al and 1 Sc; O to 1 Sc": 1}}, "known_errors": ["Against 9 binding energies of H, O and small molecules on Ru, Rh and Ir, derived from measurements, the mean absolute error was 0.33 eV (29% of the mean size) in rev-vdW-DF2, 0.49 (43%) in r²SCAN+rVV10, 0.33 (29%) in optB88-vdW and 0.29 (25%) in RPBE. In rev-vdW-DF2, all of them were too strong. RPBE's error is mostly that of NH₃ and two alkanes, which it binds too weakly or not at all. In rev-vdW-DF2, 7 differences between them of over 0.2 eV (0.61 on average) were 25% off, and 100% had the right sign. So rev-vdW-DF2 missed our pass mark (0.2 eV and 25%, with differences under 50% off and 85% right in sign). Trends between faces are barely tested. No measured case had a halogen, a precursor or a large ligand, or was on Mo or a compound.", "In all 26 whole reactions that were checked against tabulated enthalpies (of metal halides, carbonyls and RuO₄), all four methods put the way from the gaseous precursor to the film too far uphill, by a mean 1.6 to 1.9 eV a molecule (47% to 57% of the mean size). Their spread doesn't show this error, and how it's shared among the steps is unknown.", "That check is of clean faces. Among spectators only two values were checked, water's binding among O on Ru and CO's barrier to burning among O on Rh (with 0.44 of a layer, against the measured 0.5), and the mean absolute error was 0.18 eV (20% of the mean size) in rev-vdW-DF2, 0.33 (37%) in r²SCAN+rVV10, 0.18 (21%) in optB88-vdW and 0.27 (30%) in RPBE. These are too few for a pass.", "A lower arrangement may exist. A fragment that is no step's reactant has seldom had such a start.", "Of 161 random states and tops on covered faces, a search twice as long from another seed found one lower by over 0.1 eV for 29 (18%), by 1.12 eV at most, and only a higher one for 25. It found one for 1 of the 2 that had none.", "In 14 random cases with no spin in the narrower cells, VASP's r²SCAN+rVV10 gave the saddles' heights over their two ends within 0.008 eV of this program's on average (1.0% of their mean size), and 0.04 eV at worst."], "search": "The learned potential PET-MAD relaxed 70 starts, and then 80 changes to the lowest. Some were set aside, as it broke up (2 starts). Another learned potential relaxed the lowest again. DFT relaxed 3 of the proposed structures.", "reaction": "Al(solid) + CH4(g) → AlH(CH3)*", "its_energy_eV": {"covered": {"rev-vdW-DF2": -0.59, "r²SCAN+rVV10": -0.51, "optB88-vdW": -0.81, "RPBE": 0.04, "range": "0.85 eV, 174% of their mean size (0.30 eV without RPBE)", "signs": "differ, but only by RPBE's"}}, "in_rev-vdW-DF2": {"bonded": "Al to 2 Al and 1 Sc; H to 1 Sc; Al to a spectator's C", "bonds_to_the_slab_Å": {"Al1–Al(s)": [2.76, 3.09], "Al1–Sc(s)": [2.94], "H6–Sc(s)": [2.07]}, "own_bonds_Å": {"Al1–C2": 1.98, "C2–H3": 1.1, "C2–H4": 1.1, "C2–H5": 1.1, "Al1–H6": 1.69}, "bader_charge_e": 0.45, "bader_charges_e": {"Al1": 1.91, "C2": -0.69, "H3": -0.02, "H4": 0.01, "H5": -0.03, "H6": -0.73}, "work_function_eV": {"the_layer_alone": 3.25, "with_it": 3.31}, "wavenumbers_cm-1": "77 94 132 179 214 300 591 606 645 710 960 1158 1393 1406 1441 2916 2984 3010", "to_the_nearest_spectators_Å": ["Al1–C(l) 2.09", "H3–H(l) 2.59", "Al1–O(l) 2.88"], "structure_Å": "Al1 0.00 0.00 2.07; C2 -1.20 -0.25 3.63; H3 -1.48 -1.31 3.73; H4 -2.12 0.34 3.51; H5 -0.71 0.05 4.57; H6 0.51 1.58 1.73; Sc(s) -0.31 1.92 -0.14; Al(s) -0.87 -0.87 -0.40; Al(s) 1.75 0.05 -0.47; C(l) 1.75 -1.14 2.20; H(l) -1.96 -3.85 3.55; O(l) -2.08 1.76 1.12"}, "notes": ["So that value says nothing of the layer's effect, and isn't given."], "run_times": ["a search for a fragment's layers with the learned potential PET-MAD (252 atoms): 11,792 s on 16 vCPUs (AMD EPYC).", "anneals by molecular dynamics, and relaxations with a learned potential, and not DFT (182 atoms): 120 s on one shared H100.", "relaxations with a learned potential, and not DFT, 2 runs (182 to 188 atoms): 3 s each on one shared H100.", "rev-vdW-DF2 relaxation of a slab in our DFT code, 7 runs (182 to 188 atoms): 168 to 508 s each on 16 vCPUs (AMD EPYC, Intel Xeon).", "rev-vdW-DF2 single point on a slab in our DFT code, with a search for lower electronic states, 4 runs (182 to 188 atoms): 84 to 255 s each on 16 vCPUs (AMD EPYC, Intel Xeon).", "a search for a fragment's poses with the learned potential PET-MAD (118 atoms): 247 s on 16 vCPUs (AMD EPYC).", "a search for a fragment's poses among spectators with the learned potential PET-MAD (188 atoms): 2,117 s on 16 vCPUs (Intel Xeon).", "r²SCAN+rVV10 single point on a slab in our DFT code, with a search for lower electronic states, 2 runs (182 to 188 atoms): 177 to 200 s each on 16 vCPUs (Intel Xeon).", "optB88-vdW single point on a slab in our DFT code, with a search for lower electronic states, 2 runs (182 to 188 atoms): 55 to 59 s each on 16 vCPUs (AMD EPYC).", "RPBE single point on a slab in our DFT code, with a search for lower electronic states, 2 runs (182 to 188 atoms): 36 s each on 16 vCPUs (AMD EPYC).", "rev-vdW-DF2 force constants of an adsorbate by finite differences in our DFT code (188 atoms): 991 s on 16 vCPUs (AMD EPYC)."]}